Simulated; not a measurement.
{"formula": "Pd7AuP2", "space_group": "I4/mmm", "property": "Bader charges", "method": {"name": "r²SCAN, with Bader's analysis of the density", "program": "our DFT code", "known_error": "In our tests on over 100 crystals, our DFT code's and VASP's mean charges of an element differed by 0.01 e in the median, and by about 0.3 e at most, in perchlorates, where our DFT code's match a calculation with all the electrons."}, "notes": ["Sites are numbered by element in the order of the structure's list, and are given only where an element's atoms differ by 0.05 e or more.", "A Bader charge is not an oxidation state: in a salt it's usually smaller, and in an alloy it also counts how the atoms share the space.", "Our own script averages the atoms' charges, and gives any maximum of the density on a bond between two like atoms of a non-metal or metalloid to those atoms.", "Electrons between the atoms, as in an electride, count as an atom's unless the density has a maximum there.", "The values leave out spin–orbit coupling."], "values": {"mean_charges_e": {"Pd": 0.01, "Au": -0.21, "P": 0.07}, "charges_of_unlike_sites_e": {"Pd1": -0.04, "Pd2": 0.05, "Pd3": 0.0}, "mean_basin_volumes_Å3": {"Pd": 15.7, "Au": 18.0, "P": 12.6}}, "structure": {"cell": {"a": 3.956, "c": 19.579}, "sites": [["Pd", "2a", 0, 0, 0], ["Pd", "4d", 0, 0.5, 0.25], ["Pd", "8g", 0, 0.5, 0.1063], ["Au", "2b", 0, 0, 0.5], ["P", "4e", 0, 0, 0.1721]], "relaxed_in": "r²SCAN", "starting_structure": "a calculated one from the Alexandria database"}, "ground_state": {"method": "r²SCAN", "program": "our DFT code", "energy_above_hull_meV_per_atom": 42, "magnetic_order": "none"}, "run_times": {"this_property": ["Our DFT code, r²SCAN single point with Bader charges (10 atoms, 675 k-points): 22 s on 4 vCPUs (AMD EPYC)."]}}